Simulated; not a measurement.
{"formula": "VSb3(PO4)4", "space_group": "Pm", "property": "band gap", "method": {"name": "HSE06, without phonons or spin–orbit coupling, but for the values that name the coupling", "program": "dft", "known_error": "In our tests on seven magnetic oxides of Ti or V, HSE06's gap was 0.9 to 2.2 eV wider than the measured one."}, "notes": ["The least direct gap is taken within one spin.", "HSE06's band edges were sought on its k-mesh, at points where the ground state's bands lie at or near their edges, and where its own levels pointed to a narrower gap. So a place that symmetry doesn't fix is usually taken from those bands, and is only rough.", "Excitations within a partly filled d shell can absorb light far below this gap.", "That is with the moments along c, and is only an estimate, since a magnet's band edges may be other states in the two methods.", "Coordinates of k are in the reciprocal axes of the conventional cell.", "The remaining notes are on the crystal's structure and ground state.", "r²SCAN+U can choose the wrong magnetic order, or give one to a crystal that really has none."], "caution": "The crystal's structure or ground state is in some doubt; see the notes after the results.", "structure": {"cell": {"a": 4.961, "b": 6.55, "c": 9.985, "beta": 97.23}, "sites": [["V", "1a", 0.0078, 0, -0.0017], ["Sb", "1a", 0.1027, 0, 0.4416], ["Sb", "1b", 0.5939, 0.5, 0.1039], ["Sb", "1b", 0.694, 0.5, 0.589], ["P", "1a", 0.6165, 0, 0.175], ["P", "1a", 0.6987, 0, 0.6795], ["P", "1b", 0.036, 0.5, 0.8961], ["P", "1b", 0.0942, 0.5, 0.3695], ["O", "1a", 0.3094, 0, 0.1524], ["O", "1a", 0.7128, 0, 0.3265], ["O", "1a", 0.7849, 0, 0.8316], ["O", "1a", 0.9724, 0, 0.6179], ["O", "1b", 0.026, 0.5, 0.7411], ["O", "1b", 0.3995, 0.5, 0.3775], ["O", "1b", 0.7324, 0.5, 0.9256], ["O", "1b", 0.9753, 0.5, 0.2212], ["O", "2c", 0.1754, 0.3045, 0.9567], ["O", "2c", 0.5328, 0.1888, 0.6318], ["O", "2c", 0.7464, 0.1775, 0.1012], ["O", "2c", 0.9817, 0.3197, 0.4494]], "relaxed_in": "r²SCAN+U (U = 1 eV on V)", "starting_structure": "a calculated one from the Alexandria database"}, "values": {"band_gap_eV": 2.6, "gap_type": "indirect", "valence_top_at": "zone-boundary point k = (0.5, 0.5, −0.5)", "conduction_bottom_at": "zone-boundary point k = (0, 0.5, 0.5)", "least_direct_gap_eV": 2.67, "least_direct_gap_at": "near k = (0.39, 0.5, 0.39)", "band_gap_with_spin_orbit_eV": 2.59, "sizes_of_the_largest_moments_within_atomic_spheres_μB": {"V": 1.5}}, "ground_state": {"method": "r²SCAN+U", "program": "dft", "energy_above_hull_meV_per_atom": 88, "band_gap_eV": 1.39, "band_gap_with_spin_orbit_eV": 1.38, "magnetic_order": "ferromagnetic", "kind_of_order_is_decided_in_this_method": false}, "notes_on_the_results": {"notes": ["Both edges belong to the majority spin.", "The gap with spin–orbit coupling is HSE06's, less the 0.01 eV that the coupling takes from the gap in r²SCAN+U on this structure.", "The remaining notes are on the crystal's structure and ground state.", "The magnetic order is undecided, since the lowest states are too close to rank with confidence."]}, "run_times": {"this_property": ["HSE06 single point with band energies (24 atoms, 30 k-points, bands at 9 k-points, spin-polarised): 1.9 min on 16 vCPUs (AMD EPYC)."]}}